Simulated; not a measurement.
{"formula": "KLiNpBr5", "space_group": "C2/c", "property": "refractive index and optical absorption", "method": {"name": "r²SCAN+rVV10 by independent particles, moved to HSE06's gap, without excitons, local fields, phonons or spin–orbit coupling", "program": "dft", "known_error": "We have no test on magnets, and in our tests on 54 other crystals with direct gaps over 1.2 eV, it missed the refractive index measured below the gap by 3% on average."}, "notes": ["Spin–orbit coupling, which is left out, splits a partly filled f shell, and may change the gap and this spectrum markedly.", "The onsets share the error of HSE06's gap. We have no test on such magnets, and in our tests on four magnetic dioxides of actinides HSE06 missed the measured gap by 0.3 eV on average.", "The remaining notes are on the crystal's structure and ground state.", "A partly filled 5f shell has several states in r²SCAN, and a calculation can end in one that is up to 0.1 eV per atom above the lowest, with another gap and another ranking of the magnetic orders.", "The ground state's moments on neptunium are the spins alone, without the orbital moments that spin–orbit coupling brings. The real moments on neptunium, and their order, may be quite different, or they may vanish.", "r²SCAN puts the filled 5f levels of neptunium too high and the empty ones too low, so the real gap may be much wider than r²SCAN's, as it was by 1.5 to 2 eV in our tests of three dioxides.", "With spin–orbit coupling a gap in r²SCAN+rVV10 is usually too narrow, so it needn't be nearer the real one than the gap without.", "r²SCAN+rVV10 can choose the wrong magnetic order, or give one to a crystal that really has none."], "caution": "Some of these results are doubtful; see the notes after them.", "structure": {"cell": {"a": 9.115, "b": 12.545, "c": 10.255, "beta": 111.7}, "sites": [["K", "4e", 0, 0.3673, 0.25], ["Li", "4e", 0, 0.6867, 0.25], ["Np", "4a", 0, 0, 0], ["Br", "4e", 0, 0.106, 0.25], ["Br", "8f", 0.1332, 0.2, 0.6274], ["Br", "8f", 0.1803, 0.43, 0.9502]], "relaxed_in": "r²SCAN+rVV10", "starting_structure": "a calculated one from the Alexandria database"}, "values": {"refractive_index_at_long_wavelengths": 1.72, "electronic_permittivity": 2.95, "refractive_index_at_589_nm": 1.75, "refractive_index_at_589_nm_by_polarisation": {"nearly perpendicular to the ab plane": 1.73, "along b": 1.75, "at 7° from a": 1.76}, "birefringence_at_long_wavelengths": 0.023, "birefringence_at_589_nm": 0.026, "abbe_number": 34, "onset_of_direct_absorption_at_1_per_μm_eV": 3.84, "onset_above_band_gap_eV": 0.24, "onset_of_direct_absorption_at_10_per_μm_eV": 5.03, "direct_absorption_at_589_nm_per_μm": 0, "efficiency_of_an_ideal_solar_cell_0.5_μm_thick_by_direct_absorption_percent": 0.3}, "ground_state": {"method": "r²SCAN+rVV10", "program": "dft", "energy_above_hull_meV_per_atom": 73, "magnetic_order": "ferromagnetic", "kind_of_order_is_decided_in_this_method": false}, "notes_on_the_results": {"notes": ["Every transition is moved up by 1.81 eV, which makes the least direct gap 3.62 eV, as in HSE06. That is also its band gap, to within 0.02 eV.", "The transition across r²SCAN+rVV10's least direct gap, at Γ, is forbidden or nearly so: its Kane energy 2|p|²/m is under 0.01 eV. No transition at that point up to 3.0 eV higher has a mean Kane energy of 1 eV.", "Some polarisation reaches 1 per μm at 3.79 eV, but from 4.16 to 4.44 eV none does, and only at 4.62 eV do they all. The first polarisation lies at 23° from a and the last along b, 90° apart. In between, the strongest absorption falls back to 0.01 per μm, at 4.38 eV.", "Up to 11 eV, the mean ε₂, smoothed by 0.1 eV, has peaks of 1.2 at 5.3 eV, 0.43 at 6.1 eV and 3.5 at 8.1 eV.", "The shift exceeds the gap that it corrects, so the strength of the absorption near the edge is uncertain. Where that absorption is strong, the index is uncertain too, even at long wavelengths. In a magnet one shift for all transitions is crude, and those within an ion's own shell, which colour many such crystals, are missing. With Np, spin–orbit coupling could lower the edge by anything from almost nothing to about 1.2 eV, and no value from this spectrum is corrected for that. If p, d or f levels of Np form a band edge, spin–orbit coupling mixes them, which can brighten a weak or forbidden transition, though not one that parity forbids, and can shrink the spread between polarisations. r²SCAN+rVV10 misplaces the f levels of Np, so the transitions from or to them are unreliable.", "A weaker band lies below the main absorption, and the onset at 1 per μm may be either's.", "The remaining notes are on the crystal's structure and ground state.", "The magnetic order is undecided, since the lowest states are too close to rank with confidence."]}, "run_times": {"this_property": ["HSE06 single point with band energies (16 atoms, 18 k-points, bands at 4 k-points, spin-polarised): 15 min on 16 vCPUs (Intel Xeon).", "HSE06 single point with band energies (16 atoms, 18 k-points, bands at 4 k-points, spin-polarised): 6.2 min on 32 vCPUs (Intel Xeon).", "PBEsol+U single point, with its SCF unconverged (16 atoms, 9 k-points, spin-polarised): 98 s on 4 vCPUs (Intel Xeon).", "PBEsol+U single point, 2 runs (16 atoms, 9 k-points, spin-polarised): 23 s to 3.6 min each on 4 vCPUs (Intel Xeon).", "PBEsol+U search for the lowest filling of the orbitals (16 atoms, 9 k-points, spin-polarised, light settings): 5.2 min on 4 vCPUs (Intel Xeon).", "r²SCAN+rVV10 single point with independent-particle optics, 2 runs (16 atoms, 96 k-points, spin-polarised): 26 min (118 empty bands, k·p interpolation between the k-points) and 33 min (1 k-point for the optics, 57 empty bands) on 16 vCPUs (Intel Xeon).", "Together these used 24 vCPU-hours."]}}